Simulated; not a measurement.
{"formula": "C13H17NO", "space_group": "P2_1", "property": "orbital make-up of the electronic states", "method": {"name": "r²SCAN+rVV10, with Löwdin's projections of the states", "program": "our DFT code", "known_error": "In our tests on 61 crystals, our DFT code and VASP agreed within 0.05 eV on a centre and 1 point on a share nine times in ten, but another choice of orbitals often changes a share by 10 to 60% of itself, and typically moves a centre by 0.1 eV, or by 0.3 for an early metal's d and 0.7 for a metal's p."}, "notes": ["Our DFT code projects the states on free atoms' orbitals, made orthogonal by Löwdin's method, and our own script averages over energy, so counts and shares are approximate.", "A shell's centre is the mean energy of the middle 80% of its filled states, over all its element's atoms, and its marks are the means around their 10% and 90% points. Its count includes its share of the bonds, so a formally empty shell has one too.", "What a shell has below the lowest energy that is counted, as in the 2s bands of N, O and F, is left out, so its count can be short.", "Energies are from the valence-band top, and states are counted down to −12 eV. A shell may have gaps between its marks, so its centre is a mean and needn't be a level. Weight in a distant band can pull a mark far out, and the centre too.", "The shares of the highest filled and the lowest empty state are means over any states that are degenerate with them. Those within 0.3 eV can differ, since a flatter band nearby can outweigh that state.", "The rest of the states lies in shells that aren't named, such as most elements' outer s, or in no orbital, as between the atoms.", "The remaining notes are on the crystal's structure and ground state.", "In a crystal of molecules, the gap in r²SCAN+rVV10 was typically 35 to 45% narrower than by G₀W₀ in our tests."], "values": {"filled_shells": {"C 2p": {"electrons_per_atom": 2.9, "centre_eV": -4.18, "lower_mark_eV": -8.7, "upper_mark_eV": -1.0}, "H 1s": {"electrons_per_atom": 0.7, "centre_eV": -4.72, "lower_mark_eV": -9.3, "upper_mark_eV": -1.7}, "O 2p": {"electrons_per_atom": 4.7, "centre_eV": -2.34, "lower_mark_eV": -6.0, "upper_mark_eV": -0.2}, "N 2p": {"electrons_per_atom": 3.8, "centre_eV": -4.79, "lower_mark_eV": -9.5, "upper_mark_eV": -0.1}}, "shares_within_0.3_eV_of_the_valence_band_top_percent": {"O 2p": 38, "N 2p": 28, "C 2p": 28, "H 1s": 3, "the rest": 3}, "shares_within_0.3_eV_of_the_conduction_band_bottom_percent": {"C 2p": 81, "O 2p": 7, "N 2p": 6, "H 1s": 1, "the rest": 5}, "shares_of_the_highest_filled_state_percent": {"N 2p": 45, "C 2p": 33, "O 2p": 17, "H 1s": 3, "the rest": 2}, "shares_of_the_lowest_empty_state_percent": {"C 2p": 80, "O 2p": 8, "N 2p": 6, "H 1s": 1, "the rest": 5}}, "structure": {"cell": {"a": 5.144, "b": 6.468, "c": 15.927, "beta": 91.61}, "sites": [["C", "2a", 0.0012, 0, 0.284], ["C", "2a", 0.0598, 0.177, 0.3416], ["C", "2a", 0.0772, 1.0107, 0.6076], ["C", "2a", 0.117, 0.8405, 0.6593], ["C", "2a", 0.1381, 0.5165, 0.4473], ["C", "2a", 0.1622, 0.6311, 0.044], ["C", "2a", 0.1735, 0.7232, 0.1974], ["C", "2a", 0.192, 0.8057, 0.1079], ["C", "2a", 0.2784, 0.1852, 0.3953], ["C", "2a", 0.315, 0.3537, 0.4486], ["C", "2a", 0.3402, 0.3785, 0.1515], ["C", "2a", 0.3575, 0.4577, 0.0615], ["C", "2a", 0.374, 0.5546, 0.2146], ["H", "2a", -0.0213, 0.6597, 0.2056], ["H", "2a", 0.0351, 0.0675, 0.9532], ["H", "2a", 0.0432, 0.9242, 0.0972], ["H", "2a", 0.1661, 0.6474, 0.4892], ["H", "2a", 0.1823, 0.6912, 0.9802], ["H", "2a", 0.2139, 0.1383, 0.6101], ["H", "2a", 0.1494, 0.3059, 0.1594], ["H", "2a", 0.2848, 0.8313, 0.7015], ["H", "2a", 0.3261, 0.3311, 0.0168], ["H", "2a", 0.382, 0.8807, 0.102], ["H", "2a", 0.3896, 0.9405, 0.2701], ["H", "2a", 0.3548, 0.4991, 0.2789], ["H", "2a", 0.4194, 0.0605, 0.396], ["H", "2a", 0.4837, 0.3585, 0.4908], ["H", "2a", 0.4317, 0.1226, 0.7898], ["H", "2a", 0.4455, 0.0163, 0.9483], ["H", "2a", 0.4856, 0.2578, 0.164], ["O", "2a", 0.2266, 0.4606, 0.7384], ["N", "2a", 0.205, 0.8896, 0.2583]], "relaxed_in": "r²SCAN+rVV10", "starting_structure": "a measured one from the Crystallography Open Database"}, "ground_state": {"method": "r²SCAN+rVV10", "program": "our DFT code", "energy_above_hull_meV_per_atom": 100, "magnetic_order": "none"}, "notes_on_the_results": {"notes": ["The remaining notes are on the crystal's structure and ground state.", "Its volume ends 7% smaller than in the measured structure from which it began. The calculation leaves out thermal and zero-point expansion."]}, "run_times": {"this_property": ["Our DFT code, r²SCAN+rVV10 single point with density of states (64 atoms, 60 k-points, 396-point k-mesh for the density of states): 2.0 min on 16 vCPUs (AMD EPYC)."]}}